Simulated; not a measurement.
{"material": "amorphous Hf₀.₉Ti₀.₁O₂ on SiGe", "family": "amorphous insulators on silicon, germanium and other cubic channels", "design": {"channel": "SiGe", "host": "Hf", "guest": "Ti", "share": 0.1, "nitrogen": 0}, "what": "one cell of amorphous Hf₀.₉Ti₀.₁O₂", "formula": "Hf30Ti3O66", "method": "Quenched from the melt with the learned potential PET-MAD, which also gave the vibrations, and relaxed with its cell in r²SCAN (our DFT code). The gap with vibrations is from one snapshot, so its difference from the gap at rest is noisy. A gap is at Γ. It passes over one filled level for every 20 anions, and up to as many empty ones that are spread over fewer than ten atoms. The optical permittivity is from r²SCAN in VASP.", "check_against_measurements": {"summary": "This method failed its check, against internal photoemission from one group on 12 channels and photoemission from seven groups on silicon. Between channels, a change in the insulator's conduction edge over the channel's valence edge was 0.68 eV off (root mean square), where 0.5 was allowed and predicting no change gives 0.70. A change of insulator was 0.69 eV off for electrons, against 0.64, and 0.87 for holes, against 0.92. Without silica, both were about twice as far off as predicting no change. Against internal photoemission, the conduction edges of insulators other than silica lay 0.5 eV too low on silicon, on average, and 0.5 eV too high on germanium. Barriers for holes were 0.7 eV too high on average, and Al₂O₃'s and HfO₂'s on silicon 0.9 to 2.3 eV too high. Nine of the alloy channels weren't compared, SiGe among them. The channel's gap, which the barrier for electrons subtracts, is unchecked, as are the density, the permittivity and the bonds.", "properties": {}}, "caveats": ["By our own rule, a cell is partly crystallised if its cations' strongest Bragg peak is over half a perfect crystal's. Glassy ones have 0.15 to 0.4 of it, and some lie between.", "The hybrid's gaps of these glasses can miss those of real films by about 2 eV either way. Silica's is 9.9 eV against a measured 8.9 (Afanas'ev and Stesmans, 2000)."], "quench_ps": 14.7, "partly_crystallised": false, "density_g_cm3": 8.749, "optical_permittivity_zz": 4.365, "gap_ev": {"r2scan": 4.011, "hse06": 5.357, "dielectric_dependent_pbe0": 5.914, "dielectric_dependent_pbe0_with_vibrations": 5.772}, "cations": {"Hf": {"anions_around": 6.733, "median_bond_angstrom": 2.109}, "Ti": {"anions_around": 5.667, "median_bond_angstrom": 1.922}}, "largest_force_left_ev_angstrom": 0.031, "structure_from_learned_potential": {"lattice_angstrom": [[10.785, 0.0, 0.0], [0.0, 10.785, 0.0], [0.0, 0.0, 10.785]], "sites_fractional": [["O", 0.5412, 0.096, 0.9837], ["Hf", 0.2294, 0.1703, 0.6623], ["Hf", 0.5238, 0.0975, 0.1778], ["Hf", 0.734, 0.0412, 0.9891], ["O", 0.0517, 0.1591, 0.7637], ["O", 0.4169, 0.3513, 0.0095], ["O", 0.7716, 0.0563, 0.8026], ["Hf", 0.9192, 0.5756, 0.322], ["Hf", 0.0051, 0.8414, 0.9894], ["Ti", 0.2721, 0.9032, 0.7645], ["O", 0.9662, 0.2472, 0.5394], ["O", 0.0789, 0.949, 0.3774], ["Hf", 0.4455, 0.6731, 0.7057], ["Hf", 0.438, 0.5359, 0.0273], ["O", 0.8297, 0.4343, 0.2261], ["O", 0.5782, 0.2856, 0.7944], ["O", 0.8761, 0.8368, 0.842], ["O", 0.6658, 0.454, 0.4886], ["Hf", 0.5649, 0.3309, 0.6079], ["O", 0.2846, 0.843, 0.3116], ["Hf", 0.0723, 0.1894, 0.9495], ["Hf", 0.2326, 0.6675, 0.2193], ["O", 0.421, 0.2455, 0.2209], ["O", 0.0654, 0.5667, 0.1995], ["O", 0.0317, 0.6561, 0.9188], ["O", 0.7408, 0.9137, 0.3697], ["O", 0.2502, 0.1958, 0.9975], ["O", 0.3755, 0.9769, 0.1229], ["O", 0.0883, 0.0124, 0.0289], ["Hf", 0.7136, 0.5452, 0.108], ["O", 0.3339, 0.5393, 0.6192], ["O", 0.619, 0.9365, 0.1498], ["Hf", 0.7533, 0.8059, 0.206], ["O", 0.8384, 0.345, 0.7242], ["O", 0.6228, 0.7261, 0.7415], ["O", 0.6162, 0.513, 0.9465], ["O", 0.4041, 0.8189, 0.8513], ["Hf", 0.4897, 0.8464, 0.0246], ["O", 0.0507, 0.3176, 0.1086], ["O", 0.8332, 0.4357, 0.9857], ["O", 0.3623, 0.5832, 0.3396], ["O", 0.1631, 0.3673, 0.6061], ["Hf", 0.0719, 0.2455, 0.3787], ["O", 0.8515, 0.917, 0.0817], ["O", 0.1221, 0.849, 0.8235], ["O", 0.0761, 0.5649, 0.6843], ["Hf", 0.6589, 0.0351, 0.49], ["O", 0.8478, 0.0288, 0.5512], ["O", 0.4468, 0.3855, 0.4523], ["Hf", 0.2045, 0.8416, 0.4815], ["O", 0.6972, 0.1721, 0.1442], ["O", 0.1927, 0.1499, 0.2434], ["Hf", 0.5451, 0.5395, 0.3706], ["O", 0.3198, 0.7867, 0.6301], ["O", 0.8859, 0.1678, 0.9899], ["O", 0.1564, 0.6607, 0.4118], ["O", 0.8634, 0.6601, 0.1075], ["O", 0.3066, 0.3061, 0.7766], ["O", 0.2365, 0.3557, 0.3349], ["Hf", 0.0069, 0.5095, 0.0261], ["O", 0.1269, 0.8011, 0.1294], ["O", 0.2142, 0.9834, 0.6169], ["O", 0.8268, 0.5769, 0.7572], ["O", 0.6406, 0.892, 0.9094], ["O", 0.0343, 0.4362, 0.4128], ["Hf", 0.265, 0.3146, 0.1381], ["Hf", 0.4321, 0.2137, 0.8851], ["Hf", 0.1964, 0.9702, 0.1949], ["Ti", 0.7295, 0.453, 0.8261], ["O", 0.3776, 0.7087, 0.0923], ["Hf", 0.8659, 0.1627, 0.6799], ["O", 0.6077, 0.9463, 0.6341], ["O", 0.3235, 0.0665, 0.803], ["Hf", 0.2401, 0.5005, 0.4618], ["O", 0.5422, 0.6649, 0.52], ["Hf", 0.9734, 0.722, 0.7309], ["O", 0.6207, 0.7151, 0.0884], ["Hf", 0.7096, 0.6198, 0.5946], ["O", 0.2088, 0.1614, 0.4763], ["O", 0.711, 0.6323, 0.303], ["Hf", 0.2227, 0.4691, 0.768], ["O", 0.9132, 0.7621, 0.3186], ["O", 0.8794, 0.5711, 0.512], ["O", 0.6039, 0.4977, 0.7055], ["O", 0.5153, 0.0861, 0.3719], ["O", 0.9271, 0.1758, 0.2919], ["O", 0.547, 0.4898, 0.1855], ["Hf", 0.9706, 0.4299, 0.5992], ["O", 0.0948, 0.4007, 0.8931], ["O", 0.2643, 0.5027, 0.1062], ["O", 0.6925, 0.2029, 0.5695], ["Hf", 0.9192, 0.8839, 0.4582], ["Hf", 0.3713, 0.2203, 0.4045], ["Hf", 0.861, 0.2636, 0.1531], ["O", 0.3651, 0.5691, 0.8508], ["O", 0.8154, 0.7847, 0.6133], ["O", 0.4192, 0.1987, 0.5884], ["O", 0.0438, 0.8045, 0.5761], ["Ti", 0.7115, 0.8749, 0.7534]]}, "structure_after_r2scan": {"lattice_angstrom": [[10.497, -0.138, -0.006], [-0.138, 11.012, 0.059], [-0.006, 0.059, 10.763]], "sites_fractional": [["O", 0.5415, 0.1003, 0.9827], ["Hf", 0.2336, 0.1689, 0.6604], ["Hf", 0.5187, 0.0942, 0.1799], ["Hf", 0.7331, 0.0429, 0.9909], ["O", 0.0555, 0.157, 0.7646], ["O", 0.4169, 0.3602, 0.0055], ["O", 0.7824, 0.0455, 0.8044], ["Hf", 0.9218, 0.582, 0.3274], ["Hf", 0.9943, 0.8276, 0.996], ["Ti", 0.2722, 0.907, 0.7643], ["O", 0.9588, 0.2547, 0.5393], ["O", 0.0797, 0.9479, 0.3773], ["Hf", 0.4439, 0.678, 0.7029], ["Hf", 0.4386, 0.5421, 0.028], ["O", 0.8311, 0.4421, 0.2277], ["O", 0.5983, 0.2932, 0.8062], ["O", 0.8705, 0.8188, 0.844], ["O", 0.6685, 0.4494, 0.491], ["Hf", 0.5628, 0.3297, 0.6076], ["O", 0.2875, 0.8425, 0.3113], ["Hf", 0.0714, 0.1762, 0.9514], ["Hf", 0.2305, 0.6725, 0.2201], ["O", 0.4282, 0.2482, 0.2172], ["O", 0.0628, 0.5706, 0.1975], ["O", 0.0354, 0.6502, 0.9196], ["O", 0.7326, 0.9126, 0.3734], ["O", 0.2562, 0.1962, 0.996], ["O", 0.3692, 0.9762, 0.1199], ["O", 0.0829, 0.0092, 0.0318], ["Hf", 0.7227, 0.5542, 0.1052], ["O", 0.3343, 0.5465, 0.613], ["O", 0.6148, 0.938, 0.1485], ["Hf", 0.7474, 0.8098, 0.208], ["O", 0.8415, 0.338, 0.7313], ["O", 0.6252, 0.7197, 0.7472], ["O", 0.6205, 0.5157, 0.947], ["O", 0.4013, 0.821, 0.8501], ["Hf", 0.4833, 0.8474, 0.0254], ["O", 0.0567, 0.3131, 0.1075], ["O", 0.8426, 0.4377, 0.9917], ["O", 0.3615, 0.5809, 0.3346], ["O", 0.163, 0.3666, 0.6069], ["Hf", 0.0648, 0.2541, 0.3807], ["O", 0.848, 0.9208, 0.0822], ["O", 0.1202, 0.8485, 0.8257], ["O", 0.084, 0.5631, 0.6853], ["Hf", 0.6524, 0.0327, 0.4933], ["O", 0.8477, 0.0303, 0.549], ["O", 0.4421, 0.384, 0.4535], ["Hf", 0.2068, 0.8417, 0.482], ["O", 0.6955, 0.1712, 0.1476], ["O", 0.2014, 0.1493, 0.2467], ["Hf", 0.5465, 0.5361, 0.37], ["O", 0.3206, 0.792, 0.6295], ["O", 0.8817, 0.1752, 0.9889], ["O", 0.153, 0.6608, 0.411], ["O", 0.8622, 0.684, 0.0999], ["O", 0.3343, 0.3098, 0.7588], ["O", 0.2341, 0.357, 0.3298], ["Hf", 0.0306, 0.4998, 0.0214], ["O", 0.1224, 0.8029, 0.134], ["O", 0.2207, 0.986, 0.6132], ["O", 0.8339, 0.563, 0.748], ["O", 0.6369, 0.8944, 0.9105], ["O", 0.0345, 0.4408, 0.417], ["Hf", 0.2667, 0.3163, 0.1363], ["Hf", 0.4306, 0.2174, 0.8923], ["Hf", 0.1883, 0.9706, 0.2006], ["Ti", 0.7174, 0.4365, 0.8285], ["O", 0.3687, 0.7081, 0.0875], ["Hf", 0.8645, 0.1628, 0.6789], ["O", 0.6043, 0.9392, 0.636], ["O", 0.3231, 0.07, 0.8055], ["Hf", 0.2357, 0.5004, 0.4592], ["O", 0.5452, 0.6605, 0.5174], ["Hf", 0.9778, 0.7137, 0.7328], ["O", 0.612, 0.7164, 0.0891], ["Hf", 0.7121, 0.617, 0.5998], ["O", 0.1994, 0.1661, 0.4774], ["O", 0.7132, 0.6316, 0.3], ["Hf", 0.2339, 0.4631, 0.7622], ["O", 0.9101, 0.7656, 0.3222], ["O", 0.8832, 0.5759, 0.5141], ["O", 0.5987, 0.4931, 0.706], ["O", 0.5074, 0.0816, 0.3709], ["O", 0.9215, 0.1854, 0.2875], ["O", 0.5481, 0.4932, 0.183], ["Hf", 0.9652, 0.4339, 0.6072], ["O", 0.1081, 0.3938, 0.8887], ["O", 0.2542, 0.5015, 0.0968], ["O", 0.6874, 0.1985, 0.575], ["Hf", 0.9137, 0.8825, 0.4634], ["Hf", 0.3666, 0.2189, 0.3979], ["Hf", 0.8549, 0.2747, 0.1487], ["O", 0.3694, 0.5722, 0.8482], ["O", 0.8146, 0.7835, 0.6139], ["O", 0.4226, 0.1904, 0.5798], ["O", 0.0454, 0.8028, 0.5778], ["Ti", 0.7128, 0.8709, 0.7579]]}, "run_times": ["r²SCAN and HSE06 on the channel's crystal in our DFT code (8 atoms): 40 s on 16 vCPUs (AMD EPYC).", "melt, quench and vibrations of the glass with PET-MAD, 6 runs (99 atoms): 1,401 to 1,451 s each on 4 vCPUs (AMD EPYC).", "r²SCAN relaxation of the glass in our DFT code, 6 runs (99 atoms): 182 to 562 s each on 16 vCPUs (AMD EPYC).", "levels of the glass in our DFT code, once with HSE06 and twice with dielectric-dependent PBE0, 6 runs (99 atoms): 435 to 839 s each on 16 vCPUs (AMD EPYC, Intel Xeon).", "melt and quench of the insulator on the channel with PET-MAD, 10 runs (221 atoms): 618 to 2,094 s each on 16 vCPUs (AMD EPYC, Intel Xeon).", "r²SCAN relaxation of the stack in our DFT code, 10 runs (221 atoms): 302 to 654 s each on 16 vCPUs (Intel Xeon)."]}